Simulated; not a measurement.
{"material": "amorphous Ta₀.₆Hf₀.₄O₂.₃ on monolayer WS₂", "family": "amorphous insulators on monolayer channels", "design": {"channel": "WS2", "host": "Ta", "guest": "Hf", "share": 0.4, "nitrogen": 0}, "what": "one periodic stack of amorphous Ta₀.₆Hf₀.₄O₂.₃ and monolayer WS₂, with two interfaces", "formula": "Hf13Ta20W12H8O80S24", "method": "A stack is periodic, with one perfect trigonal prismatic sheet of 12 formula units between the two faces of a film of the insulator. The film was melted and quenched alone by the learned potential PET-MAD, with every mass set to 25 u, and four hydrogens on each face, which extra anions balance (two H₂O in an oxide). Restraints kept it within 21 Å, the anions apart, and each hydrogen on an anion near its face. That potential, with D3's dispersion, laid the sheet on the film and set the stack's height. Then r²SCAN+rVV10 relaxed its atoms for up to about eight steps at Γ, and r²SCAN at one other k-point lined up the sheet and the film's middle by the potentials at their atoms. The insulator's edges are medians over 6 cells of the glass alone, which PET-MAD quenched and r²SCAN relaxed. They are from PBE0 with 1/ε∞ of exact exchange, in one snapshot of PET-MAD's zero-point and 300 K vibrations. The sheet is cut from the 2H crystal, as r²SCAN+rVV10 relaxes that. Its edges are the free sheet's in HSE06, each moved as spin–orbit coupling moves r²SCAN's. The code is our DFT code, but for the crystal, the spin–orbit shifts and the glass's ε∞, which are VASP's.", "check_against_measurements": {"summary": "This method failed its check, against 20 barriers for holes by photoemission on MoS₂ and WS₂ of one or more layers. A change of insulator was 1.31 eV off (root mean square), where 0.5 was allowed and predicting no change gives 1.28. The values were 1.0 eV off, and the worst, one each of TiO₂ and ZnO, 2.5 eV. Three changes of channel on silica were 0.95 eV off, against 0.57. Six conduction edges by internal photoemission were from 0.4 eV too low to 1.4 eV too high. These figures are from before hydrogen was tethered to the anions in the melt. The channel's gap, which the barrier for electrons subtracts, is unchecked, as are the density, the permittivity and the bonds.", "properties": {}}, "caveats": ["The barriers rest on the dipoles of the film's faces, which the potential and the assumed amount of hydrogen set, and the standard errors leave that out. The potential feels no long-range field, and nothing keeps a film unpolarised. So a stack's barriers are for the film's middle, between faces whose own can differ by 2 eV. An insulator that is grown on a sheet may meet it quite differently, and its screening of the sheet's gap isn't included.", "A stack has a gap if r²SCAN gives it over 0.3 eV at its one k-point. The others are averaged in, and the mean is unsound if they are the majority.", "By our own rule, a cell is partly crystallised if its cations' strongest Bragg peak is over half a perfect crystal's. Glassy ones have 0.15 to 0.4 of it, and some lie between.", "The hybrid's gaps of these glasses can miss those of real films by about 2 eV either way. Silica's is 9.9 eV against a measured 8.9 (Afanas'ev and Stesmans, 2000).", "The quick quench leaves defects in some films, such as molecules of water, or silicon with under four anions."], "this_stack": {"electron_barrier_ev": 0.39, "hole_barrier_ev": 3.149, "r2scan_gap_at_one_k_point_ev": 1.734}, "mean_of_all_stacks": {"electron_barrier_ev": 1.111, "hole_barrier_ev": 2.431, "percent_with_a_gap": 100.0}, "partly_crystallised": false, "strongest_bragg_peak_of_the_cations": 0.206, "closest_pair_across_without_hydrogen": {"atoms": "S–O", "angstrom": 2.77}, "hydrogens_on_no_anion": 0, "oxygens_with_two_or_more_hydrogens": 0, "quench_ps": 13.8, "structure_from_learned_potential": {"lattice_angstrom": [[10.97, 0.0, 0.0], [-5.485, 9.5, 0.0], [0.0, 0.0, 26.427]], "sites_fractional": [["W", 0.1796, 0.6688, 0.0517], ["S", 0.848, 0.3367, 0.9916], ["S", 0.8478, 0.3368, 0.11], ["W", 0.3481, 0.0042, 0.0513], ["S", 0.0151, 0.6694, 0.9916], ["S", 0.0137, 0.6705, 0.1102], ["W", 0.1807, 0.1704, 0.05], ["S", 0.8477, 0.8374, 0.9916], ["S", 0.8487, 0.8368, 0.11], ["W", 0.3479, 0.5041, 0.05], ["S", 0.0125, 0.1692, 0.9919], ["S", 0.016, 0.1704, 0.1098], ["W", 0.516, 0.8366, 0.0516], ["S", 0.1801, 0.5034, 0.9917], ["S", 0.1815, 0.5026, 0.11], ["W", 0.5151, 0.3369, 0.0506], ["S", 0.1814, 0.0027, 0.9912], ["S", 0.1798, 0.0041, 0.1087], ["W", 0.6814, 0.6698, 0.0508], ["S", 0.3488, 0.3367, 0.9911], ["S", 0.3473, 0.3379, 0.1084], ["W", 0.8475, 0.0032, 0.0513], ["S", 0.5153, 0.671, 0.9916], ["S", 0.5139, 0.6684, 0.11], ["W", 0.6817, 0.1701, 0.0507], ["S", 0.3482, 0.8359, 0.9939], ["S", 0.3474, 0.8374, 0.1104], ["W", 0.8476, 0.5035, 0.0508], ["S", 0.5144, 0.1693, 0.9918], ["S", 0.516, 0.1709, 0.1094], ["W", 0.0136, 0.8355, 0.0504], ["S", 0.6812, 0.5032, 0.9914], ["S", 0.6805, 0.5029, 0.1101], ["W", 0.0142, 0.3363, 0.0509], ["S", 0.6812, 0.0031, 0.9921], ["S", 0.6818, 0.0047, 0.1104], ["O", 0.0423, 0.72, 0.6314], ["O", 0.6012, 0.7377, 0.4399], ["O", 0.6978, 0.9801, 0.6186], ["O", 0.8264, 0.9207, 0.6891], ["O", 0.2102, 0.3226, 0.5058], ["O", 0.577, 0.5865, 0.7645], ["Ta", 0.7105, 0.7292, 0.7086], ["O", 0.5002, 0.4366, 0.8651], ["O", 0.3546, 0.1816, 0.1858], ["O", 0.8076, 0.4975, 0.5738], ["O", 0.5716, 0.2995, 0.259], ["O", 0.9263, 0.9002, 0.5924], ["Ta", 0.6531, 0.5423, 0.8257], ["O", 0.8478, 0.7584, 0.7593], ["O", 0.6527, 0.2007, 0.878], ["O", 0.1341, 0.0439, 0.8278], ["O", 0.1976, 0.6887, 0.2914], ["O", 0.6871, 0.3419, 0.3526], ["O", 0.3012, 0.352, 0.788], ["O", 0.3712, 0.1265, 0.8691], ["Ta", 0.7983, 0.3311, 0.8364], ["Ta", 0.8938, 0.0436, 0.6231], ["O", 0.4248, 0.3834, 0.5973], ["O", 0.5686, 0.4483, 0.4824], ["Hf", 0.1503, 0.3721, 0.3723], ["O", 0.1662, 0.2925, 0.8915], ["Ta", 0.4128, 0.5378, 0.6168], ["O", 0.3567, 0.1575, 0.4794], ["O", 0.8116, 0.6858, 0.3829], ["Hf", 0.2929, 0.2627, 0.8517], ["Hf", 0.802, 0.7659, 0.315], ["O", 0.1988, 0.9252, 0.3486], ["Hf", 0.8139, 0.2815, 0.3845], ["O", 0.7952, 0.1428, 0.3265], ["Ta", 0.5689, 0.9072, 0.4455], ["Ta", 0.3963, 0.0602, 0.5251], ["O", 0.9346, 0.3383, 0.5198], ["Hf", 0.767, 0.3579, 0.5148], ["Ta", 0.4526, 0.6395, 0.3755], ["Hf", 0.3572, 0.5089, 0.743], ["Ta", 0.8789, 0.5449, 0.6371], ["O", 0.3074, 0.3853, 0.6792], ["O", 0.3415, 0.9397, 0.7835], ["O", 0.399, 0.9245, 0.5864], ["Ta", 0.0915, 0.3651, 0.6626], ["O", 0.4994, 0.691, 0.5728], ["Ta", 0.3021, 0.2117, 0.6449], ["O", 0.331, 0.1143, 0.5895], ["O", 0.6732, 0.0797, 0.4183], ["Ta", 0.9904, 0.8861, 0.5275], ["O", 0.2279, 0.2293, 0.4016], ["O", 0.8644, 0.0258, 0.7929], ["O", 0.0966, 0.23, 0.316], ["O", 0.747, 0.7272, 0.8527], ["O", 0.1798, 0.0374, 0.2681], ["O", 0.4593, 0.2516, 0.6902], ["Ta", 0.6132, 0.2658, 0.7263], ["O", 0.2068, 0.0266, 0.6725], ["O", 0.2267, 0.4961, 0.6118], ["Hf", 0.9154, 0.8867, 0.8173], ["O", 0.8583, 0.7249, 0.4959], ["O", 0.9536, 0.9756, 0.3413], ["O", 0.7657, 0.6361, 0.6648], ["O", 0.6064, 0.8665, 0.7377], ["O", 0.8111, 0.5133, 0.8423], ["O", 0.5908, 0.1796, 0.5347], ["O", 0.1656, 0.8973, 0.5411], ["O", 0.7956, 0.9088, 0.2642], ["O", 0.9803, 0.4445, 0.6415], ["O", 0.9078, 0.1861, 0.6786], ["O", 0.6796, 0.9384, 0.507], ["O", 0.0095, 0.0366, 0.4918], ["O", 0.3102, 0.4931, 0.4271], ["Ta", 0.9022, 0.0881, 0.2905], ["O", 0.2833, 0.8366, 0.8847], ["O", 0.981, 0.2417, 0.4298], ["O", 0.111, 0.1929, 0.6354], ["O", 0.9486, 0.1853, 0.2266], ["O", 0.9281, 0.1376, 0.5639], ["Ta", 0.2494, 0.95, 0.8419], ["O", 0.754, 0.3975, 0.6869], ["Ta", 0.4236, 0.862, 0.7377], ["O", 0.6074, 0.7435, 0.3364], ["O", 0.3516, 0.6832, 0.7651], ["O", 0.952, 0.3486, 0.8629], ["Hf", 0.7746, 0.0659, 0.7368], ["O", 0.0026, 0.4183, 0.3615], ["O", 0.0408, 0.7953, 0.8424], ["Hf", 0.1678, 0.0876, 0.3438], ["O", 0.1447, 0.4463, 0.7241], ["O", 0.7808, 0.246, 0.7703], ["Ta", 0.3806, 0.1518, 0.2491], ["O", 0.7889, 0.3897, 0.4448], ["Ta", 0.1531, 0.8286, 0.2831], ["O", 0.302, 0.5357, 0.3309], ["O", 0.3211, 0.8304, 0.6799], ["O", 0.5104, 0.638, 0.678], ["O", 0.6049, 0.3514, 0.7856], ["O", 0.4373, 0.9227, 0.4918], ["Hf", 0.6977, 0.6238, 0.4421], ["O", 0.6645, 0.5659, 0.2888], ["Hf", 0.371, 0.3548, 0.4534], ["O", 0.1654, 0.8314, 0.2086], ["O", 0.5188, 0.4817, 0.3864], ["O", 0.3989, 0.987, 0.2643], ["Hf", 0.2293, 0.8963, 0.6255], ["O", 0.4257, 0.7915, 0.3978], ["Ta", 0.019, 0.2298, 0.4976], ["Hf", 0.5565, 0.8924, 0.565], ["O", 0.3702, 0.2532, 0.3138], ["O", 0.9615, 0.744, 0.2861], ["Ta", 0.5747, 0.3963, 0.3201], ["O", 0.5751, 0.0725, 0.7208], ["H", 0.138, 0.893, 0.1928], ["H", 0.2339, 0.6298, 0.3045], ["H", 0.4295, 0.9389, 0.2417], ["H", 0.023, 0.2816, 0.2257], ["H", 0.9991, 0.6958, 0.8501], ["H", 0.092, 0.3152, 0.8848], ["H", 0.5541, 0.1772, 0.8776], ["H", 0.3059, 0.8274, 0.9199]]}, "structure_after_r2scan": {"lattice_angstrom": [[10.97, 0.0, 0.0], [-5.485, 9.5, 0.0], [0.0, 0.0, 26.427]], "sites_fractional": [["W", 0.16, 0.6248, 0.042], ["S", 0.8284, 0.2927, 0.9815], ["S", 0.8284, 0.2924, 0.1], ["W", 0.3285, 0.96, 0.0411], ["S", 0.9956, 0.6263, 0.9815], ["S", 0.9939, 0.6265, 0.1008], ["W", 0.1609, 0.1263, 0.0395], ["S", 0.8294, 0.7931, 0.9812], ["S", 0.8283, 0.7921, 0.1001], ["W", 0.3278, 0.4598, 0.0394], ["S", 0.9925, 0.1251, 0.9809], ["S", 0.9957, 0.1262, 0.0998], ["W", 0.4971, 0.7922, 0.0411], ["S", 0.1601, 0.4615, 0.9814], ["S", 0.1621, 0.458, 0.1003], ["W", 0.495, 0.292, 0.0398], ["S", 0.1618, 0.9586, 0.9806], ["S", 0.1621, 0.9622, 0.0995], ["W", 0.6617, 0.6254, 0.0402], ["S", 0.3286, 0.2925, 0.9798], ["S", 0.3279, 0.2937, 0.0982], ["W", 0.8286, 0.9591, 0.0408], ["S", 0.4959, 0.6266, 0.9806], ["S", 0.4947, 0.6239, 0.0998], ["W", 0.6618, 0.1253, 0.0404], ["S", 0.3285, 0.7905, 0.9841], ["S", 0.3296, 0.7929, 0.1007], ["W", 0.8286, 0.4597, 0.0407], ["S", 0.4946, 0.1239, 0.9812], ["S", 0.4965, 0.1268, 0.0995], ["W", 0.9954, 0.793, 0.0407], ["S", 0.6627, 0.4592, 0.9808], ["S", 0.6603, 0.458, 0.0997], ["W", 0.9952, 0.2927, 0.0405], ["S", 0.662, 0.9586, 0.9812], ["S", 0.6626, 0.9595, 0.1004], ["O", 0.0307, 0.725, 0.6347], ["O", 0.6295, 0.7545, 0.443], ["O", 0.6837, 0.9829, 0.6213], ["O", 0.8212, 0.9312, 0.6921], ["O", 0.1925, 0.3335, 0.5106], ["O", 0.5725, 0.5957, 0.7691], ["Ta", 0.7046, 0.7401, 0.7132], ["O", 0.4964, 0.4441, 0.8682], ["O", 0.3981, 0.2033, 0.1856], ["O", 0.8014, 0.5024, 0.5767], ["O", 0.6097, 0.3214, 0.2615], ["O", 0.9124, 0.9135, 0.5933], ["Ta", 0.6503, 0.5549, 0.8303], ["O", 0.8417, 0.7737, 0.7646], ["O", 0.6505, 0.2048, 0.8758], ["O", 0.1274, 0.0529, 0.8313], ["O", 0.2187, 0.7151, 0.2973], ["O", 0.7175, 0.3658, 0.3584], ["O", 0.3038, 0.3528, 0.7905], ["O", 0.3712, 0.1307, 0.8655], ["Ta", 0.7952, 0.3447, 0.8367], ["Ta", 0.8804, 0.0537, 0.625], ["O", 0.4113, 0.3769, 0.6004], ["O", 0.572, 0.4386, 0.4902], ["Hf", 0.1801, 0.4027, 0.3783], ["O", 0.1558, 0.3036, 0.8879], ["Ta", 0.4033, 0.5329, 0.6209], ["O", 0.3344, 0.152, 0.4882], ["O", 0.8494, 0.7325, 0.386], ["Hf", 0.2888, 0.268, 0.8558], ["Hf", 0.8329, 0.8011, 0.3169], ["O", 0.2313, 0.9613, 0.3501], ["Hf", 0.8447, 0.313, 0.3956], ["O", 0.8331, 0.1895, 0.3364], ["Ta", 0.598, 0.9228, 0.4507], ["Ta", 0.3892, 0.0569, 0.5296], ["O", 0.8787, 0.3187, 0.5022], ["Hf", 0.7317, 0.3827, 0.5128], ["Ta", 0.4894, 0.6637, 0.3812], ["Hf", 0.3531, 0.5102, 0.7465], ["Ta", 0.869, 0.5493, 0.6405], ["O", 0.3035, 0.3863, 0.6832], ["O", 0.3193, 0.9359, 0.7802], ["O", 0.3879, 0.9203, 0.5879], ["Ta", 0.0824, 0.3674, 0.6666], ["O", 0.4883, 0.6847, 0.5759], ["Ta", 0.2915, 0.2073, 0.6506], ["O", 0.3275, 0.1129, 0.5959], ["O", 0.7031, 0.1027, 0.4276], ["Ta", 0.982, 0.8945, 0.5301], ["O", 0.2594, 0.2558, 0.4055], ["O", 0.8529, 0.0338, 0.7972], ["O", 0.1289, 0.2682, 0.3201], ["O", 0.7391, 0.7385, 0.8576], ["O", 0.2151, 0.0699, 0.2683], ["O", 0.4445, 0.2463, 0.6978], ["Ta", 0.6069, 0.269, 0.7304], ["O", 0.196, 0.0209, 0.6767], ["O", 0.2175, 0.493, 0.6156], ["Hf", 0.9076, 0.8991, 0.8235], ["O", 0.8564, 0.73, 0.5004], ["O", 0.9887, 0.0124, 0.342], ["O", 0.7611, 0.6432, 0.6705], ["O", 0.6001, 0.8665, 0.7392], ["O", 0.8095, 0.5277, 0.8457], ["O", 0.5756, 0.1938, 0.5377], ["O", 0.1547, 0.9019, 0.5466], ["O", 0.8176, 0.9483, 0.271], ["O", 0.9757, 0.4549, 0.6481], ["O", 0.896, 0.1922, 0.682], ["O", 0.6908, 0.9418, 0.516], ["O", 0.9909, 0.0462, 0.4967], ["O", 0.341, 0.5129, 0.4343], ["Ta", 0.9305, 0.1269, 0.297], ["O", 0.2863, 0.841, 0.8789], ["O", 0.0035, 0.2495, 0.4289], ["O", 0.1017, 0.1906, 0.6432], ["O", 0.9756, 0.2222, 0.2331], ["O", 0.9307, 0.177, 0.5724], ["Ta", 0.2407, 0.9531, 0.8411], ["O", 0.7361, 0.3942, 0.6862], ["Ta", 0.4137, 0.861, 0.7393], ["O", 0.6328, 0.7657, 0.3381], ["O", 0.3454, 0.6842, 0.7677], ["O", 0.9505, 0.3626, 0.8616], ["Hf", 0.7652, 0.0697, 0.7398], ["O", 0.0351, 0.4585, 0.3785], ["O", 0.0317, 0.8036, 0.8459], ["Hf", 0.2039, 0.1249, 0.3435], ["O", 0.1382, 0.4426, 0.7288], ["O", 0.7771, 0.2578, 0.7705], ["Ta", 0.4166, 0.1758, 0.2494], ["O", 0.7975, 0.4673, 0.4461], ["Ta", 0.1837, 0.8606, 0.2851], ["O", 0.3304, 0.5647, 0.3384], ["O", 0.3156, 0.8252, 0.6804], ["O", 0.5048, 0.6375, 0.6813], ["O", 0.6116, 0.3677, 0.7878], ["O", 0.4561, 0.9333, 0.4966], ["Hf", 0.7276, 0.615, 0.4379], ["O", 0.7053, 0.5948, 0.2927], ["Hf", 0.3677, 0.36, 0.4658], ["O", 0.196, 0.8548, 0.2111], ["O", 0.5572, 0.5091, 0.3875], ["O", 0.4296, 0.0089, 0.2665], ["Hf", 0.2203, 0.8955, 0.6284], ["O", 0.4569, 0.8149, 0.4029], ["Ta", 0.0011, 0.2344, 0.4986], ["Hf", 0.5455, 0.8853, 0.5669], ["O", 0.4063, 0.2863, 0.3141], ["O", 0.9925, 0.7834, 0.287], ["Ta", 0.6111, 0.4203, 0.3208], ["O", 0.5665, 0.0721, 0.7269], ["H", 0.1702, 0.9132, 0.1922], ["H", 0.2613, 0.6629, 0.3114], ["H", 0.4512, 0.9566, 0.2424], ["H", 0.0543, 0.3153, 0.2282], ["H", 0.9872, 0.7032, 0.8532], ["H", 0.0818, 0.3269, 0.8805], ["H", 0.5512, 0.1806, 0.8754], ["H", 0.3003, 0.8096, 0.9123]]}, "definitions": "The barrier for holes is the channel's valence edge less the insulator's, and that for electrons is the insulator's conduction edge less the channel's. By our own rule, the glass's valence edge passes over one filled level for every 20 anions, which in oxides usually puts it 0.2 to 0.7 eV under the highest, and with nitrogen can put it further. Its conduction edge passes over up to as many empty levels that are spread over fewer than ten atoms.", "run_times": ["r²SCAN and HSE06 on the channel in our DFT code, 2 runs (3 to 12 atoms): 22 to 28 s each on 16 vCPUs (AMD EPYC, Intel Xeon).", "melt, quench and vibrations of the glass with PET-MAD, 6 runs (99 atoms): 2,014 to 2,420 s each on 4 vCPUs (AMD EPYC).", "r²SCAN relaxation of the glass in our DFT code, 6 runs (99 atoms): 110 to 450 s each on 16 vCPUs (AMD EPYC, Intel Xeon).", "levels of the glass in our DFT code, once with HSE06 and twice with dielectric-dependent PBE0, 6 runs (99 atoms): 310 to 580 s each on 16 vCPUs (AMD EPYC, Intel Xeon).", "melt and quench of the film with PET-MAD, 16 runs (121 atoms): 1,759 to 2,041 s each on 4 vCPUs (AMD EPYC).", "relaxation of the sheet on the film with PET-MAD and D3, 16 runs (157 atoms): 430 to 992 s each on 4 vCPUs (AMD EPYC).", "r²SCAN+rVV10 relaxation of the stack in our DFT code, 16 runs (157 atoms): 80 to 158 s each on 16 vCPUs (AMD EPYC, Intel Xeon)."]}